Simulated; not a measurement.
{"formula": "LaScRu", "space_group": "P4/nmm", "property": "orbital make-up of the electronic states", "method": {"name": "r²SCAN, with Löwdin's projections of the states", "program": "our DFT code", "known_error": "In our tests on 61 crystals, our DFT code and VASP agreed within 0.05 eV on a centre and 1 point on a share nine times in ten, but another choice of orbitals often changes a share by 10 to 60% of itself, and typically moves a centre by 0.1 eV, or by 0.3 for an early metal's d and 0.7 for a metal's p."}, "notes": ["Our DFT code projects the states on free atoms' orbitals, made orthogonal by Löwdin's method, and our own script averages over energy, so counts and shares are approximate.", "A shell's centre is the mean energy of the middle 80% of its filled states, over all its element's atoms, and its marks are the means around their 10% and 90% points. Its count includes its share of the bonds, so a formally empty shell has one too.", "Energies are from the Fermi level, and states are counted down to −12 eV, or −17 for La 5d and Sc 3d. A shell may have gaps between its marks, so its centre is a mean and needn't be a level. Weight in a distant band can pull a mark far out, and the centre too.", "Densities of states are of both spins, and are converged to about 5%, except beside narrow peaks and in dips. Those at the Fermi level are averaged over about 0.1 eV, so beside a steep edge they take in its tail.", "The rest of the states lies in shells that aren't named, such as most elements' outer s, or in no orbital, as between the atoms. Most metals' empty p shells aren't projected on, so their neighbours' counts and shares take in part of that weight.", "The d shells of La and Sc are wide enough to take in part of the neighbours' states, so their weight in the filled states and at the Fermi level can be too high.", "The f shell of La is empty in the free atom, so its count is mixed in from other states, and its weight in the filled states and at the Fermi level depends much on the projection."], "values": {"filled_shells": {"La 5d": {"electrons_per_atom": 2.3, "centre_eV": -1.97, "lower_mark_eV": -3.1, "upper_mark_eV": -0.3}, "La 4f": {"electrons_per_atom": 0.2, "centre_eV": -1.95, "lower_mark_eV": -2.7, "upper_mark_eV": -0.8}, "Sc 3d": {"electrons_per_atom": 1.7, "centre_eV": -1.61, "lower_mark_eV": -2.8, "upper_mark_eV": -0.3}, "Ru 4d": {"electrons_per_atom": 7.5, "centre_eV": -2.14, "lower_mark_eV": -2.8, "upper_mark_eV": -1.4}}, "states_at_the_fermi_level_per_eV_per_atom": 0.68, "mean_states_per_eV_per_atom_in_ranges_from_the_fermi_level": {"−1.5 to 0 eV": 0.72, "−0.3 to 0 eV": 0.68, "0 to 0.3 eV": 0.66, "0 to 1.5 eV": 0.86}, "shares_at_the_fermi_level_percent": {"La 5d": 43, "Sc 3d": 28, "Ru 4d": 11, "La 4f": 1, "the rest": 16}, "states_at_the_fermi_level_per_eV_per_atom_of_its_element": {"La 5d": 0.88, "La 4f": 0.03, "Sc 3d": 0.58, "Ru 4d": 0.23}}, "structure": {"origin_choice": 2, "cell": {"a": 4.679, "c": 6.42}, "sites": [["La", "2c", 0.25, 0.25, 0.3858], ["Sc", "2a", 0.75, 0.25, 0], ["Ru", "2c", 0.25, 0.25, 0.7638]], "relaxed_in": "r²SCAN", "starting_structure": "a calculated one from the Alexandria database"}, "ground_state": {"method": "r²SCAN", "program": "our DFT code", "energy_above_hull_meV_per_atom": 48, "magnetic_order": "none"}, "notes_on_the_results": {"notes": ["Within 1.5 eV of the Fermi level the density of states, per eV and atom and averaged over about 0.1 eV, is highest (2.30) at the lower end of that range. Within 1.5 eV of the Fermi level it is lowest (0.20) at −1.15 eV."]}, "run_times": {"this_property": ["Our DFT code, r²SCAN single point with density of states (6 atoms, 384 k-points, 1,960-point k-mesh for the density of states): 37 s on 4 vCPUs (AMD EPYC)."]}}